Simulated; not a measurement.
{"formula": "Pb3TiO6", "space_group": "Cmc2_1", "property": "vacancy", "of": {"defect": "Ti vacancy", "charge": 0}, "method": {"name": "r²SCAN supercell, relaxed in a fixed cell", "program": "dft", "known_error": "In 25 pure metals the vacancy's energy was 0.3 eV from the measured one on average and up to 1.1 eV off, and five vacancies other than O's in compounds with a gap were 0.2 to 1.1 eV too low; no alloy or metallic compound was checked, and of magnetic compounds only two oxides, whose O vacancies were 0.3 and 0.9 eV too high."}, "notes": ["Those differ slightly, which adds to the error of any difference between the runs, and can by itself fail a check.", "Only the neutral defect was calculated, though in a crystal with a gap a charged one may cost less.", "The values leave out spin–orbit coupling.", "The remaining notes are on the crystal's structure and ground state.", "The gap in r²SCAN is typically 20 to 30% too narrow, by our tests."], "structure": {"cell": {"a": 9.422, "b": 12.106, "c": 5.428}, "sites": [["Pb", "4a", 0, 0.092, 0], ["Pb", "8b", 0.1904, 0.3976, 0.0466], ["Ti", "4a", 0, 0.2729, 0.5668], ["O", "4a", 0, 0.234, 0.2396], ["O", "4a", 0, 0.4166, 0.5878], ["O", "8b", 0.1464, 0.0172, 0.2752], ["O", "8b", 0.1466, 0.2148, 0.7567]], "relaxed_in": "r²SCAN", "starting_structure": "a calculated one from the Alexandria database"}, "values": {"formation_energy_with_its_atom_put_in_its_element_eV": null, "element_as": null, "change_of_net_moment_muB": null}, "ground_state": {"method": "r²SCAN", "program": "dft", "energy_above_hull_meV_per_atom": 105, "magnetic_order": "none"}, "notes_on_the_results": {"notes": ["Its energy isn't settled. Of the 47 atoms over 5.0 Å away, it moves 11 by more than the 0.5 Å that is allowed. The largest such move is O's 1.14 Å, so the supercell may be too small for it, or the crystal unstable. The crystal itself has a lower form, into which the defect lets it relax. With the atom put back, the supercell of 80 atoms relaxes to 18 meV per atom under the crystal, or 1.45 eV in all. There O has moved furthest, by 1.09 Å, and to within 0.1 Å the space group is P1. In a supercell of 80 atoms that repeats every 10.9 Å, the calculation gave 10.87 eV for the vacancy, against ω-Ti (space group P6/mmm, lower in r²SCAN than its usual form). The vacancy is set against the supercell relaxed without it, which lies 1.45 eV under the undistorted crystal. A lone vacancy's energy in this crystal may be very different, so nothing here counts as a value. A learned potential (PET-OMat) finds the crystal itself ready to distort, as DFT does, so DFT started from the undistorted crystal. There was no general search for other minima, and one may be lower. Nine further starting structures for DFT had a new bond or two between the vacancy's anions, or one anion moved into the empty site. One of the second kind gave the lowest form. Its lead over the other forms may include the crystal's own gain."]}, "run_times": {"this_property": ["The learned potential PET-OMat, relaxations of a supercell with a vacancy (79 atoms, 1 defect position): 1.7 min on 16 vCPUs (AMD EPYC).", "r²SCAN relaxation in a fixed cell, 15 runs (6 k-points): from 42 s (79 atoms, spin-polarised, 2 steps) to 3.2 min (79 atoms, spin-polarised, 14 steps) on 16 vCPUs (Intel Xeon), summing to 30 min.", "r²SCAN single point, 23 runs: from 26 s to 2.4 min (both of those: 79 atoms, 6 k-points, spin-polarised) on 16 vCPUs, summing to 24 min.", "r²SCAN single point, 2 runs (20 atoms): 9 s (24 k-points) and 23 s (108 k-points) on 4 vCPUs.", "r²SCAN single point, 4 runs (79 atoms, 6 k-points, spin-polarised): 2.4 to 5.5 min each on 16 vCPUs (Intel Xeon), summing to 14 min.", "Together these used 18 vCPU-hours.", "Its runs, timed or not, include those on the perfect crystal, but not any shared ones behind its element's energy."]}}